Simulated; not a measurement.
{"formula": "BaSr2MoN4", "space_group": "Pmn2_1", "property": "band gap under pressure", "method": {"name": "r²SCAN, from cells of slightly less and more volume with the shape and atoms relaxed, at 0 K", "program": "dft", "known_error": "In our tests of r²SCAN on nine mostly stiff crystals without moments, the gap's dE/d ln V was on average 1.0 eV from the measured one and its dE/dP 7 meV per GPa, though a soft crystal's error per GPa can be many times that."}, "notes": ["The remaining notes are on the crystal's structure and ground state.", "The gap in r²SCAN is typically 20 to 30% too narrow, by our tests."], "caution": "Some of these results are doubtful; see the notes after them.", "values": {"gap_slope_with_pressure_meV_per_GPa": null, "gap_slope_with_log_volume_eV": null, "least_direct_gap_slope_with_log_volume_eV": null, "hydrostatic_bulk_modulus_GPa": 67.6}, "structure": {"cell": {"a": 8.164, "b": 6.76, "c": 5.87}, "sites": [["Ba", "2a", 0, 0.1466, 0], ["Sr", "4b", 0.2439, 0.3244, 0.4931], ["Mo", "2a", 0, 0.8122, 0.4666], ["N", "2a", 0, 0.0862, 0.5237], ["N", "2a", 0, 0.7944, 0.1519], ["N", "4b", 0.1937, 0.6887, 0.5668]], "relaxed_in": "r²SCAN", "starting_structure": "a calculated one from the Alexandria database"}, "ground_state": {"method": "r²SCAN", "program": "dft", "energy_above_hull_meV_per_atom": 80, "band_gap_eV": 2.53, "magnetic_order": "none"}, "notes_on_the_results": {"notes": ["With 2% less and more volume (steps of 0.02 in ln V), and the shape and atoms relaxed, the pressure changes by +1.34 and −1.36 GPa, which is a bulk modulus of 67.6 GPa. Each 1% of volume changes a by −0.20%, b by 0.46% and c by 0.74%.", "The r²SCAN gap changes by +36 meV when squeezed and by −49 meV when stretched. Those make no single slope. The squeezed side alone gives a dE/d ln V of −1.81 eV and the stretched side −2.46, and neither counts as a result.", "The least direct gap changes by +30 meV when squeezed and by −49 meV when stretched. Those make no single slope. The squeezed side alone gives a dE/d ln V of −1.49 eV and the stretched side −2.45, and neither counts as a result."]}, "run_times": {"this_property": ["r²SCAN relaxation in a fixed cell, 8 runs (16 atoms, 120 k-points): from 15 s (3 steps) to 27 s (5 steps) on 16 vCPUs (AMD EPYC), summing to 2.7 min.", "r²SCAN single point with band energies, 3 runs (16 atoms, 36 k-points): from 11 s (bands at 49 k-points) to 11 s (bands at 48 k-points) on 16 vCPUs (AMD EPYC), summing to 33 s.", "Together these used 52 vCPU-minutes."]}}